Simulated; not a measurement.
{"formula": "Pt2In3", "space_group": "P-3m1", "property": "vacancy", "of": {"defect": "In vacancy", "site": ["In", "1a", 0, 0, 0], "charge": 0}, "method": {"name": "r²SCAN supercell, relaxed in a fixed cell", "program": "dft", "known_error": "In 25 pure metals the vacancy's energy was 0.3 eV from the measured one on average and up to 1.1 eV off; no alloy or metallic compound was checked, and of magnetic compounds only two oxides, whose O vacancies were 0.3 and 0.9 eV too high."}, "notes": ["It is in a supercell of 50 atoms that repeats every 9.7 Å.", "In the compound the chemical potential of In is at most its element's, and wherever it is lower, the vacancy costs less by as much.", "An element's sites are numbered in the order in which the structure lists them.", "The values leave out spin–orbit coupling."], "values": {"formation_energy_with_its_atom_put_in_its_element_eV": 1.54, "the_same_with_no_atom_moved_eV": 1.92, "element_as": "tetragonal In (space group I4/mmm)", "change_of_net_moment_muB": 0.0}, "structure": {"cell": {"a": 4.566, "c": 5.569}, "sites": [["Pt", "2d", "1/3", "2/3", 0.1623], ["In", "1a", 0, 0, 0], ["In", "2d", "1/3", "2/3", 0.6504]], "relaxed_in": "r²SCAN", "starting_structure": "a calculated one from the Materials Project"}, "ground_state": {"method": "r²SCAN", "program": "dft", "energy_above_hull_meV_per_atom": 14, "magnetic_order": "none"}, "notes_on_the_results": {"notes": ["Of the sites that DFT relaxed, the cheapest is In1.", "Relaxing moves the nearest atoms: 6 Pt by 0.10 Å outwards on average; 6 In by 0.13 to 0.25 Å inwards.", "A learned potential (PET-OMat) gave DFT its first guesses, and found no other low minimum by pushing the atoms around this vacancy. Also relaxed: In2 from its first guess, at the same energy (its largest move is In's 0.32 Å); In2 from a pushed guess, 0.25 eV higher (its largest move is Pt's 2.65 Å and its tightest new contact is Pt–Pt at 2.95 Å)."]}, "run_times": {"this_property": ["The learned potential PET-OMat, relaxations of a supercell with a vacancy (49 atoms, 2 defect positions): 64 s on 16 vCPUs (AMD EPYC).", "r²SCAN relaxation in a fixed cell, 5 runs (3×3×3 k-mesh): from 3.0 min (50 atoms, 3 steps) to 11 min (49 atoms, 4 steps) on 16 vCPUs, summing to 38 min.", "r²SCAN single point, 13 runs: from 38 s (5 atoms, 1,500 k-points) to 8.4 min (49 atoms, 150 k-points) on 16 vCPUs, summing to 66 min.", "r²SCAN single point (5 atoms, 270 k-points): 16 s on 4 vCPUs (Intel Xeon).", "Together these used 28 vCPU-hours.", "Its runs, timed or not, include those on the perfect crystal, but not any shared ones behind its element's energy."]}}